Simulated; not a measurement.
{"material": "amorphous Si₃₅N₃₃H₂₁C₁₁ at 2.278 g/cm³", "nominal_atomic_percent": {"C": 11.0, "H": 21.0, "N": 33.0, "Si": 35.0}, "how_its_cells_were_made": "Learned potentials (NEPs) cooled 6 melts of about 118 atoms (starting temperature 3700 to 4000 K) at 8 to 8.8 K/ps, at the stated density. Of several coolings of each, the amorphous one of lowest energy was annealed by the learned potential PET-MAD. The amorphous ones were 2 from NEP89 and 4 from the NEP fitted to PBEsol. VASP, in r²SCAN+rVV10 without spin, then relaxed each glass's atoms at 0 K. Springs hindered gas molecules from forming while it was hot. The density is an input. So fast a quench leaves far more dangling bonds than a real film has, and the composition may really crystallise or unmix.", "cell": "Number 3 of 6. One cell's values scatter about the glass's.", "atoms_in_the_cell": {"C": 13, "H": 25, "N": 39, "Si": 41}, "structure": {"method": "A learned potential's quench, last relaxed in r²SCAN+rVV10 by our DFT code.", "cubic_cell_side_angstrom": 11.106, "positions_angstrom": {"C": [[3.57, 4.25, 9.74], [8.85, 5.34, 4.98], [10.36, 5.55, 7.41], [7.5, 9.05, 0.48], [3.38, 1.06, 9.08], [9.06, 2.95, 9.17], [2.16, 7.79, 2.85], [7.44, 3.94, 6.86], [6.02, 2.21, 10.39], [2.65, 8.38, 6.04], [0.6, 10.9, 6.39], [5.11, 8.1, 2.45], [10.69, 9.97, 10.24]], "H": [[10.04, 2.46, 9.29], [10.49, 5.41, 8.49], [0.36, 10.7, 9.96], [5.89, 0.14, 2.27], [9.66, 0.11, 8.12], [10.15, 7.31, 9.88], [9.18, 6.11, 0.43], [1.32, 7.92, 10.54], [3.0, 2.85, 1.22], [7.98, 7.01, 3.5], [1.07, 10.3, 7.16], [4.23, 6.7, 4.43], [4.65, 9.09, 2.3], [8.54, 2.8, 1.72], [1.2, 6.26, 0.82], [7.96, 5.69, 4.45], [5.22, 7.93, 6.87], [10.94, 3.12, 1.34], [7.46, 3.83, 3.23], [8.42, 8.49, 0.26], [9.34, 0.69, 5.16], [2.41, 1.0, 9.58], [10.2, 2.0, 6.01], [0.12, 0.63, 6.91], [9.21, 4.02, 9.11]], "N": [[2.47, 4.53, 6.61], [2.61, 3.42, 3.72], [8.11, 9.24, 8.78], [6.43, 0.78, 4.9], [0.39, 9.05, 4.25], [4.97, 3.4, 5.21], [0.5, 6.57, 5.43], [9.27, 2.37, 6.17], [4.56, 10.95, 6.97], [2.77, 10.54, 4.2], [0.71, 8.05, 8.06], [3.09, 6.72, 8.53], [4.74, 2.75, 7.7], [7.51, 3.06, 3.9], [9.62, 11.1, 1.71], [0.94, 10.6, 1.88], [0.07, 2.57, 2.15], [7.05, 1.08, 7.79], [0.28, 4.14, 4.75], [7.91, 7.0, 2.48], [5.09, 5.39, 7.42], [5.73, 7.6, 9.35], [5.69, 10.35, 9.56], [7.82, 2.91, 1.01], [3.78, 5.19, 1.74], [10.53, 8.18, 1.4], [3.6, 7.04, 0.11], [10.62, 6.06, 2.69], [0.67, 1.3, 4.04], [9.27, 10.87, 4.75], [7.58, 6.97, 7.26], [7.48, 9.68, 3.07], [2.72, 1.78, 5.93], [6.61, 0.57, 1.7], [5.2, 2.67, 2.54], [8.16, 0.58, 10.24], [9.69, 8.54, 6.35], [3.27, 9.11, 8.95], [7.17, 9.8, 6.15]], "Si": [[7.97, 2.35, 10.51], [3.7, 1.42, 7.29], [7.93, 10.59, 1.61], [0.72, 7.11, 1.94], [3.73, 7.04, 1.92], [4.45, 2.67, 9.45], [1.76, 0.55, 5.14], [10.49, 9.84, 5.41], [3.68, 3.54, 2.35], [5.95, 2.36, 4.14], [8.11, 8.67, 7.1], [6.24, 2.15, 1.2], [2.42, 8.1, 7.75], [1.56, 7.82, 4.75], [5.64, 3.91, 6.78], [0.16, 8.26, 9.7], [0.82, 4.94, 6.23], [5.34, 7.76, 4.39], [6.88, 8.33, 2.12], [8.5, 5.55, 6.81], [9.15, 10.55, 9.34], [3.8, 9.47, 5.23], [10.79, 7.32, 6.92], [8.21, 2.42, 7.56], [3.99, 7.66, 9.66], [9.4, 6.85, 1.7], [6.73, 8.96, 9.85], [3.59, 5.32, 0.02], [10.5, 5.57, 4.28], [10.69, 9.87, 1.01], [3.48, 5.13, 8.07], [11.03, 0.83, 2.48], [7.59, 10.48, 4.57], [6.27, 0.14, 6.53], [6.61, 0.69, 9.48], [1.64, 9.66, 3.14], [0.91, 2.96, 3.63], [3.22, 3.36, 5.35], [4.19, 10.51, 8.76], [8.38, 3.55, 5.28], [5.88, 6.91, 7.7]]}}, "density": {"method": "It's an input.", "g_per_cm3": 2.28}, "pressure": {"method": "The static pressure at that density, in r²SCAN+rVV10 by our DFT code.", "known_error": "It was within 1.5 GPa of VASP's in 19 films. It depends on the quench, and isn't a prediction of a deposited film's stress.", "gpa": -3.2}, "thermal_conductivity": {"method": "Calculated by the harmonic theory of Allen and Feldman, in r²SCAN+rVV10 without spin, by our plane-wave PAW DFT code. That relaxed the cell's atoms again at its volume, to 0.003 eV/Å, and found its force constants by perturbation theory, at 500 eV and the k-point (¼, ¼, ¼). They were interpolated to 4×4×4 wavevectors, with the long-ranged forces of the Born charges. A mode's diffusivity sums its couplings to the others by the heat flux, and we gave that sum's delta function a Gaussian's standard deviation of 1.8 meV, which is four spacings of the lower half of the modes. The modes have Bose–Einstein statistics, and the structure is frozen at every temperature. Anharmonicity, the long free paths of sound waves, any electrons' heat and a film's interfaces are left out.", "known_error": "It failed its check, and can read far too low. For 17 films of silicon nitride, silicon and carbon at room temperature, it gave a median 0.7 of the measured value, and 0.4 to 1.0 for eight in ten. It told them apart no better than one constant does. Hydrogenated silicon came out at a third of the measured value, and a bulk diamond-like carbon at under a tenth. Three carbon films read 0.8 to 1.5 at room temperature, and 0.4 to 0.9 at 100 K.", "cautions": ["Some of these results are doubtful; see the notes after them."], "at_300_k_w_per_m_k": 0.895, "along_x_y_and_z_at_300_k_w_per_m_k": [0.867, 0.928, 0.891], "by_temperature_w_per_m_k": {"100 K": 0.354, "150 K": 0.548, "200 K": 0.697, "250 K": 0.81, "300 K": 0.895, "400 K": 1.01, "500 K": 1.08, "600 K": 1.13}, "notes_on_the_results": {"cautions": ["In this cell, halving or doubling the Gaussian changes the value at 100 K by 13%."]}}, "dielectric_response": {"method": "Perturbation theory in r²SCAN+rVV10 by our DFT code, on a shifted 2×2×2 mesh, with the ions' part from the harmonic modes at Γ. One soft mode can dominate that part in a cell.", "known_error": "These weren't checked against measurements, and defect levels in a quenched cell's gap can inflate them. In 16 cells the electronic constant was a median 7% above that of a method in VASP, and the static one 11%.", "electronic_dielectric_constant": 3.92, "static_dielectric_constant": 6.83, "mean_born_charges_e": {"C": -1.83, "H": -0.04, "N": -2.37, "Si": 2.85}}, "run_times": ["r²SCAN+rVV10 relaxation, perturbation theory with a field and Allen–Feldman sums in our DFT code (118 atoms): 828 s on 16 vCPUs (AMD EPYC)."]}